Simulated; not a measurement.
{"formula": "CuScSnTe2Se", "space_group": "Cmcm", "property": "Mössbauer parameters", "of": {"nucleus": "119Sn"}, "method": {"name": "r²SCAN", "program": "dft", "known_error": "In our tests its isomer shifts missed 27 measured ones by 0.12 mm/s on average, and its splittings were typically a quarter off, and too large for tin(II)."}, "notes": ["The parameters are for atoms at rest. Velocities are for the γ ray of 23.87 keV. The splitting has the sign of eQVzz, for the excited level's tabulated quadrupole moment Q of −132 mb (Stone, IAEA, INDC(NDS)-0833, 2021).", "The isomer shift is against CaSnO₃ or SnO₂, from the density at the nucleus by a straight line that is fitted to the measured shifts of 27 sites. How well it ranks similar crystals hasn't been tested.", "Spin–orbit coupling is left out, which can move the gradients at and beside Sn and Te. In our tests it moved some heavy elements' by next to nothing, and Bi's in Bi₂Se₃ by over half.", "The remaining notes are on the crystal's structure and ground state.", "r²SCAN puts Cu's and Ag's filled d levels too high, so such a compound's gap is typically 0.6 to 1.1 eV too narrow, and can close.", "With spin–orbit coupling a gap in r²SCAN is usually too narrow, so it needn't be nearer the real one than the gap without."], "values": {"sites": {"Sn": {"isomer_shift_mm_per_s": 3.77, "quadrupole_splitting_mm_per_s": -0.34, "Vzz_1e21_V_per_m2": 4.13, "asymmetry": 0.04, "Vzz_axis": "along b"}}}, "structure": {"cell": {"a": 4.125, "b": 14.147, "c": 10.214}, "sites": [["Cu", "4c", 0, 0.4777, 0.25], ["Sc", "4a", 0, 0, 0], ["Sn", "4c", 0, 0.7357, 0.25], ["Te", "8f", 0, 0.3573, 0.0584], ["Se", "4c", 0, 0.0728, 0.25]], "relaxed_in": "r²SCAN", "starting_structure": "a calculated one from the Open Quantum Materials Database"}, "ground_state": {"method": "r²SCAN", "program": "dft", "energy_above_hull_meV_per_atom": 103, "magnetic_order": "none"}, "notes_on_the_results": {"notes": ["By Löwdin's projections, Sn's valence shell holds 1.93 s and 1.69 p electrons, of which the p orbital along the axis of Vzz holds 0.53 electrons, and the two across it 0.58 each on average. These counts move charge from anions to cations, so they compare only between sites with like neighbours, and to about 0.03 electron. In our tests an imbalance of under 0.2 electron followed the gradient poorly. In a few test crystals an s electron was worth about +3.6 mm/s of shift, and a p electron −0.4."]}, "run_times": {"this_property": ["r²SCAN single point with electric field gradients (12 atoms, 144 k-points): 28 s on 4 vCPUs (AMD EPYC).", "r²SCAN single point (12 atoms, 144 k-points): 39 s on 4 vCPUs (AMD EPYC).", "Together these used 4.5 vCPU-minutes."]}}